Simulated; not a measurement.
{"formula": "K3YF6", "space_group": "P2_1/c", "property": "the optical frequencies, with the atoms that move in each", "method": {"name": "lattice dynamics at Γ, starting from the crystal as relaxed in PBE+D3", "program": "our DFT code", "run_in": "PBE+D3", "as_run": ["Our DFT code calculated the vibrations at Γ by perturbation theory in PBE+D3, for the relaxed crystal."], "in_general": "The harmonic frequencies at the zone centre of the primitive cell are calculated in the ground state's own method and magnetic order, for a metal or an insulator. They leave out the longitudinal shift, anharmonicity and the rest of the zone, so they can't show that a crystal is stable. Against 15 or more crystals' measurements, r²SCAN's and HSE06's highest frequency was typically 2 or 3% off, more if soft. Our DFT code gives the force constants, or VASP the forces on displaced atoms, from which our own scripts take them. The scripts impose the crystal's symmetry and the acoustic sum rule, and find the modes."}, "notes": ["Our DFT code calculated the vibrations at Γ by perturbation theory in PBE+D3, for the relaxed crystal."], "structure": {"cell": {"a": 6.33, "b": 6.59, "c": 10.94, "beta": 124.39}, "sites": [["K", "2a", 0, 0, 0], ["K", "4e", 0.2266, 0.0531, 0.7443], ["Y", "2d", 0.5, 0, 0.5], ["F", "4e", 0.1698, 0.1782, 0.4488], ["F", "4e", 0.255, 0.7305, 0.4248], ["F", "4e", 0.3955, 0.0619, 0.2761]], "relaxed_in": "PBE+D3", "starting_structure": "a calculated one from the Materials Project"}, "values": {"lowest_optical_vibration_at_Γ_in_cm⁻¹": 37, "highest_vibration_at_Γ_without_the_longitudinal_shift_in_cm⁻¹": 452}, "notes_on_the_results": {"notes": ["Optical vibrations at Γ in cm⁻¹, each with the element that has the largest share of its kinetic energy: 37 (53% F), 42 (58% F), 53 (63% F), 56 (81% F), 65 (82% F), 75 (43% K), 76 (57% K), 83 (44% K), 90 (60% K), 97 (67% F), 98 (76% F), 100 (68% F), 100 (79% K), 101 (87% K), 104 (48% K), 111 (55% K), 113 (69% K), 126 (49% F), 129 (69% F), 130 (66% K), 137 (70% K), 140 (55% K), 142 (82% K), 144 (69% K), 150 (51% F), 153 (55% F), 154 (52% F), 158 (49% K), 160 (44% K), 169 (44% F), 170 (64% K), 175 (51% F), 189 (73% F), 189 (69% F), 192 (91% F), 200 (62% F), 209 (100% F), 214 (56% F), 214 (87% F), 216 (100% F), 220 (95% F), 223 (61% F), 226 (52% F), 237 (99% F), 238 (75% F), 351 (100% F), 360 (100% F), 361 (100% F), 361 (75% F), 365 (74% F), 368 (74% F), 381 (72% F), 385 (99% F), 386 (73% F), 399 (69% F), 450 (100% F), 452 (100% F). In a polar crystal these are the transverse frequencies.", "Each element's frequency in cm⁻¹, if one of its atoms moved in every primitive cell, all in step, with the other atoms held, as a root mean square over sites and directions: K 133, Y 227 and F 248. The root mean square of all the frequencies at Γ, with the three acoustic ones as zero, is 218 cm⁻¹."]}, "run_times": {"this_calculation": ["Our DFT code, PBE+D3 DFPT Γ-point phonons with their ground state (20 atoms, 24 k-points): 99 s on 16 vCPUs (AMD EPYC)."]}}